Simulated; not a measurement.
{"formula": "Y2AgGa3", "space_group": "Cm", "property": "relaxed structure and formation energy", "method": {"name": "r²SCAN", "program": "dft", "known_error": "On alloys and other crystals with few anions or none in our tests, it missed measured formation enthalpies by 0.05 eV per atom and volumes by 1.5% on average. Its competing phases and elements may have used any of our builds. Put on one zero, their energies agreed within 0.13 meV per atom in nine of ten, but about one magnetic run in fifty ended in another state."}, "notes": ["A learned potential took the relaxation's first steps, and DFT finished it. No distortion of lower symmetry was looked for, except any that an order of spins or orbitals brings, so the crystal may be unstable against one.", "The hull is built from a list of measured and predicted phases of these elements, in the same method. Most of those were relaxed by a learned potential and then loosely by DFT, which in a few left the potential's cell as it was.", "In our tests the cohesive energies of 22 transition metals missed by 0.4 eV per atom on average, and a compound carries its elements' errors in proportion.", "The states at the Fermi level are averaged over about 0.1 eV.", "A label such as Y1 counts that element's sites, in the structure's order.", "The formation energy is relative to hcp Y (ferromagnetic in r²SCAN, unlike the real metal; the moments lower that metal by about 40 meV per Y atom), fcc Ag and α-Ga."], "caution": "Some of these results are doubtful; see the notes after them.", "values": {"formation_energy_eV_per_atom": -0.643, "energy_above_hull_meV_per_atom": 30, "cohesive_energy_eV_per_atom": 3.91, "band_gap_eV": 0.0, "states_at_fermi_level_per_eV_per_atom": 0.44, "unenhanced_sommerfeld_coefficient_mJ_per_K2_per_mol_of_atoms": 1.03, "density_g_per_cm3": 6.66, "volume_Å3_per_atom": 20.55, "magnetic_order": "ferromagnetic", "kind_of_order_is_decided_in_this_method": true, "net_moment_μB_per_formula_unit": 0.51, "dimensions_of_bonding": 3, "is_polar": true, "nearest_neighbours_Å": {"Ga–Ga": 2.54, "Ag–Ga": 2.59, "Y–Ag": 3.07, "Y–Ga": 3.07}, "neighbours": {"Y1": "9 Ga at 3.07 to 3.21 Å, 3 Ag (1 at 3.17 and 2 at 3.26 Å) and 2 Y at 3.63 and 3.67 Å", "Y2": "3 Ag (2 at 3.07 and 1 at 3.15 Å), 9 Ga at 3.11 to 3.24 Å and 2 Y at 3.63 and 3.67 Å", "Ag": "4 Ga (2 at 2.59, 1 at 2.63 and 1 at 3.01 Å) and 6 Y at 3.07 to 3.26 Å", "Ga1": "3 Ga (1 at 2.54 and 2 at 2.58 Å), 1 Ag at 3.01 Å and 6 Y (3 at 3.11 and 3 at 3.21 Å)", "Ga2": "2 Ga at 2.54 and 3.03 Å, 2 Ag at 2.59 Å and 6 Y at 3.08 to 3.24 Å", "Ga3": "3 Ga (2 at 2.58 and 1 at 3.03 Å), 1 Ag at 2.63 Å and 6 Y (2 at 3.07, 1 at 3.14 and 3 at 3.22 Å)"}, "lowest_mixture_of_other_formulas": [{"formula": "YGa2", "space_group": "P6/mmm", "share_of_atoms": 0.5, "formation_energy_eV_per_atom": -0.773, "structure_is_from": "the Materials Project"}, {"formula": "YAgGa", "space_group": "Imm2", "share_of_atoms": 0.5, "formation_energy_eV_per_atom": -0.573, "structure_is_by_analogy": true}], "energy_above_that_mixture_meV_per_atom": 30}, "structure": {"cell": {"a": 10.519, "b": 4.446, "c": 7.229, "beta": 133.17}, "sites": [["Y", "2a", 0, 0, 0], ["Y", "2a", 0.0652, 0, 0.5682], ["Ag", "2a", 0.3646, 0, 0.5687], ["Ga", "2a", 0.3683, 0, 0.1564], ["Ga", "2a", 0.6915, 0, 0.4038], ["Ga", "2a", 0.6965, 0, 0.989]], "relaxed_in": "r²SCAN", "before_relaxation": {"source": "a calculated one from the Alexandria database", "space_group": "Cm", "cell": {"a": 10.561, "b": 4.49, "c": 7.224, "beta": 132.85}, "sites": [["Y", "2a", 0, 0, 0], ["Y", "2a", 0.0688, 0, 0.5713], ["Ag", "2a", 0.3665, 0, 0.5684], ["Ga", "2a", 0.3699, 0, 0.159], ["Ga", "2a", 0.6935, 0, 0.404], ["Ga", "2a", 0.6971, 0, 0.992]]}}, "notes_on_the_results": {"notes": ["Another structure of this formula, one built by analogy with a form of Er₂CoGa₃, in space group P6_3/mmc, lies 12 meV per atom below the crystal. That structure has a formation energy of −0.655 eV per atom and 20.6 Å³ per atom, and is listed with 24 atoms in its primitive cell. On its own mesh of k-points, that structure's gap is zero in r²SCAN.", "DFT often gives a metal weak moments that the real one lacks, so this one's may not be real."]}, "run_times": {"relaxation_and_ground_state": ["The learned potential PET-MAD, first guess at the structure, which DFT may not use (6 atoms): 13 s on 4 vCPUs (AMD EPYC).", "r²SCAN single point, 9 runs (6 atoms): from 18 s (75 k-points, spin-polarised) to 50 s (288 k-points, spin-polarised, light settings) on 4 vCPUs (Intel Xeon), summing to 5.0 min.", "r²SCAN single point, 5 runs (spin-polarised): from 34 s (6 atoms, 768 k-points) to 2.5 min (12 atoms, 144 k-points, light settings) on 16 vCPUs (Intel Xeon), summing to 7.0 min.", "r²SCAN relaxation, 3 runs (6 atoms): from 26 s (320 k-points, spin-polarised, 5 steps) to 55 s (768 k-points, spin-polarised, 3 steps) on 16 vCPUs (Intel Xeon), summing to 1.8 min.", "r²SCAN single point with band energies (6 atoms, 768 k-points, bands at 505 k-points, spin-polarised): 55 s on 16 vCPUs (Intel Xeon).", "Together these used 2.9 vCPU-hours."]}}